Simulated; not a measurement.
{"step": "Ru(EtCp)2* + H* → Ru(EtCp)* + EtCpH*", "abbreviations": {"EtCpH": "1-ethylcyclopentadiene, C7H10", "EtCp": "ethylcyclopentadienyl, C7H9"}, "face": "Ru(0001)", "about": "Part of a network of reactions for the thermal atomic layer deposition of Ru on itself. The slab was cut from the crystal at rev-vdW-DF2's lattice (a = 2.711, c = 4.276 Å), and is 6.4 Å thick, with its lowest 50% of atoms held. In rev-vdW-DF2's tests of this slab with Cl, CO and an adatom, a finer k-mesh than the energies' moved an energy of adsorption by up to 0.01 eV (0.5%), a wider cell (where the site was the same) by 0.01 eV (0.6%), and more held layers by 0.07 eV (3.3%), where the percentages are of those energies' mean size.", "method": "Plane-wave PAW DFT in our DFT code. rev-vdW-DF2 made the structures and vibrations, from starts that learned potentials proposed, and r²SCAN+rVV10, optB88-vdW and RPBE are single points on those structures. optB88-vdW is close kin to rev-vdW-DF2, so their agreement shows little, and RPBE has no dispersion, so it binds large fragments too weakly. A star marks what is adsorbed. Each fragment is alone in its cell on a clean face, where a film that grows is crowded and rough. Energies are electronic, with no zero-point energy unless they say so. The slab is Ru100, with its lowest 50 atoms held, in a cell of 1.59 nm² by 27.5 Å, with a dipole correction. Its k-mesh is 2×2 shifted for structures and 3×3 shifted for energies, which are extrapolated from a Gaussian smearing of 0.2 eV. Each energy had a search for lower electronic states. rev-vdW-DF2's also tested for a magnet, and the other methods have spin only where it found one. Wavenumbers are with the slab held still, so by the reduced mass the stretch of a bond to one of its atoms is too low, by up to about half where that atom is much the lighter. Reactants and products are each at their lowest found, and apart, from runs that aren't among those timed here. For a metal complex that any cycle doses, a whole silane, H2, O2, O3 and N2O, that is only among the forms in which it lands from the gas. Atoms count as bonded within 1.22 times the sum of their covalent radii plus 0.1 Å, and hollows of different stacking aren't told apart.", "search": "The learned potential PET-MAD began 64 scans, and refined the lowest. Another learned potential climbed from 32 copies of the lowest tops. DFT tried 3 of the lowest paths, and a lower one may exist. Moves between sites and conformers are taken to be faster than the step. One calculator jumped between all these structures, which is the likely cause of any warning on its trajectory's energy.", "known_errors": ["Against 15 barriers of small molecules on Ru, Rh, Ir and NiAl, derived from measurements (three are those of functionals that match molecular beams, one of them RPBE), the mean absolute error was 0.41 eV (46% of the mean size) in rev-vdW-DF2, 0.50 (55%) in r²SCAN+rVV10, 0.35 (39%) in optB88-vdW and 0.16 (18%) in RPBE. On average rev-vdW-DF2 put the 7 from the gas 0.56 eV (77%) too low, the 5 splittings on the surface 0.29 eV (31%) too low and the 3 recombinations 0.28 eV (22%) too high. In rev-vdW-DF2, 29 differences between them of over 0.2 eV (0.87 on average) were 58% off, and 86% had the right sign. So rev-vdW-DF2 missed our pass mark (0.2 eV and 25%, with differences under 50% off and 85% right in sign). RPBE met it. Trends between faces are barely tested. No measured case had a halogen, a precursor or a large ligand, or was on Mo or a silicide.", "In all 26 whole reactions that were checked against tabulated enthalpies (of metal halides, carbonyls and RuO₄), all four methods put the way from the gaseous precursor to the film too far uphill, by a mean 1.6 to 1.9 eV a molecule (47% to 57% of the mean size). Their spread doesn't show this error, and how it's shared among the steps is unknown.", "A random 162 steps were searched again on PET-MAD alone, about three times as hard and from another seed. In rev-vdW-DF2 its top was over 0.1 eV lower (about 14% of a typical barrier) in 24, and that much higher in 11. Only 10 of the lower ones were converged saddles that lead to the products, and those were at most 0.5 eV lower.", "As a test of the program alone, VASP made r²SCAN+rVV10 single points on the same structures for 1099 steps of smaller fragments without spin. Its barriers differed from our DFT code's by a mean 0.004 eV (0.6% of their mean size), and by at most 0.03."], "outcome": "On the lowest proposed path DFT couldn't converge this step's saddle, so the barrier is only an estimate, which may be too high or too low. The top is no stationary point: DFT relaxed it with its reacting coordinates held where PET-MAD's path was highest, and with springs on any other bond within the adsorbate that was about to part. Its distances from the slab were held too, as a first relaxation slid away from that point or was otherwise unsound. ", "reaction_energy_eV": {"rev-vdW-DF2": -1.53, "r²SCAN+rVV10": -1.63, "optB88-vdW": -1.56, "RPBE": -0.93, "range": "0.70 eV, 50% of their mean size (0.10 eV without RPBE)", "signs": "agree"}, "in_rev-vdW-DF2": {"apart": {"Ru(EtCp)2*": "C to 1 Ru (×3); H to 1 Ru", "H*": "H to 3 Ru", "Ru(EtCp)*": "Ru to 3 Ru", "EtCpH*": "C to 1 Ru (×4); H to 1 Ru"}, "at_the_top": {"bonds_to_the_slab_Å": {"C28–Ru(s)": [2.28], "C30–Ru(s)": [2.12, 2.38, 2.4], "H31–Ru(s)": [1.84], "C32–Ru(s)": [2.26], "H34–Ru(s)": [1.84, 1.86, 1.9]}, "own_bonds_Å": {"C2–C6": 1.52, "Ru1–C9": 2.22, "C6–C9": 1.49, "Ru1–C10": 2.23, "C9–C10": 1.44, "Ru1–C12": 2.18, "C10–C12": 1.43, "Ru1–C14": 2.12, "C12–C14": 1.44, "Ru1–C16": 2.14, "C9–C16": 1.44, "C14–C16": 1.44, "C18–C22": 1.53, "C22–C25": 1.5, "Ru1–C26": 2.54, "C25–C26": 1.4, "Ru1–C28": 2.15, "C26–C28": 1.43, "Ru1–C30": 2.25, "C30–H31": 1.26, "C25–C32": 1.45, "C30–C32": 1.46}, "bader_charge_e": -0.27, "bader_charges_e": {"Ru1": 0.59, "C2": 0.02, "C6": 0.05, "C9": -0.07, "C10": -0.1, "C12": -0.09, "C14": -0.09, "C16": -0.1, "C18": 0.03, "C22": 0.05, "C25": -0.04, "C26": -0.08, "C28": -0.26, "C30": -0.32, "C32": -0.18}, "work_function_eV": {"clean": 5.29, "with_it": 3.92}, "d_band_centre_of_the_bonded_atoms_when_clean_eV": -1.46, "largest_move_of_a_slab_atom_Å": 0.09, "wavenumbers_cm-1": "31i 33 43 53 56 71 78 86 100 117 147 158 181 207 219 229 255 270 304 358 363 390 413 452 464 517 547 573 575 606 625 685 694 730 747 748 776 801 803 812 832 835 856 869 881 887 897 946 966 980 1006 1014 1026 1034 1040 1046 1048 1057 1087 1124 1159 1188 1215 1219 1223 1242 1246 1289 1301 1308 1342 1351 1357 1358 1367 1379 1391 1402 1426 1437 1445 1450 1451 1467 1514 2803 2877 2909 2920 2930 2936 2951 2982 2997 2998 3020 3049 3067 3124 3126 3133 3145"}}, "notes": ["Ru(EtCp)2* is taken as it lands from the gas, with no full bond from its Ru to the slab. A form with one may be much lower, and may be the one in which it lands on another face.", "Whatever has over nine atoms other than H is in a wider cell than the rest. Each energy is taken against its own cell's clean slab."], "run_times": ["a search for a fragment's poses with the learned potential PET-MAD (133 atoms): 593 s on 16 vCPUs (AMD EPYC).", "a search for a step's saddles with the learned potential PET-MAD (134 atoms): 5,632 s on 16 vCPUs (AMD EPYC).", "rev-vdW-DF2 search for a saddle and its ends in our DFT code, with the learned potential PET-MAD choosing the steps (134 atoms): 18,860 s on 16 vCPUs (AMD EPYC).", "rev-vdW-DF2 relaxation of a slab in our DFT code (100 atoms): 82 s on 16 vCPUs (AMD EPYC).", "rev-vdW-DF2 single point on a slab in our DFT code, with a search for lower electronic states, 2 runs (100 atoms): 43 to 1,062 s each on 16 vCPUs (AMD EPYC).", "r²SCAN+rVV10 single point on a slab in our DFT code, with a search for lower electronic states, 2 runs (100 to 134 atoms): 330 to 502 s each on 16 vCPUs (AMD EPYC).", "optB88-vdW single point on a slab in our DFT code, with a search for lower electronic states, 2 runs (100 to 134 atoms): 94 to 303 s each on 16 vCPUs (AMD EPYC).", "RPBE single point on a slab in our DFT code, with a search for lower electronic states, 2 runs (100 to 134 atoms): 73 to 141 s each on 16 vCPUs (AMD EPYC).", "searches for saddles and their ends with a learned potential, and not DFT (134 atoms): 29 s on one shared H100.", "rev-vdW-DF2 relaxation of a held top in our DFT code, with the learned potential PET-MAD choosing the steps (134 atoms): 319 s on 16 vCPUs (AMD EPYC).", "a run of our DFT code that needed more memory (134 atoms): 1,253 s on 16 vCPUs (AMD EPYC).", "rev-vdW-DF2 single point on a slab in our DFT code, with a search for lower electronic states (134 atoms): 583 s on 32 vCPUs (AMD EPYC).", "rev-vdW-DF2 force constants of an adsorbate by finite differences in our DFT code, 6 runs (134 atoms): 1,499 to 2,496 s each on 16 vCPUs (AMD EPYC)."]}